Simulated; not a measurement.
{"formula": "PtAuInTe3", "space_group": "Cmcm", "property": "plasma frequency and Fermi velocity", "method": {"name": "r²SCAN+rVV10", "program": "The DFT code and BoltzTraP2 26.3.1", "known_error": "In our tests on 28 metals, its plasma frequencies missed the measured ones by 13% in the median and were mostly too high, most of all in the magnets Fe and FeSn, at 1.7 and 2.6 times the measured."}, "notes": ["BoltzTraP2 interpolated the bands from 875 irreducible k-points. The sums over the Fermi surface are at 300 K, without spin–orbit coupling. The plasma frequency is Drude's, unscreened. All electrons are taken to have one mean free path λ, which isn't calculated. Correlations that make electrons heavier are left out."], "structure": {"cell": {"a": 4.057, "b": 12.733, "c": 11.588}, "sites": [["Pt", "4a", 0, 0, 0], ["Au", "4c", 0, 0.3419, 0.25], ["In", "4c", 0, 0.6912, 0.25], ["Te", "4c", 0, 0.0142, 0.25], ["Te", "8f", 0, 0.3642, 0.0146]], "relaxed_in": "r²SCAN+rVV10", "starting_structure": "a calculated one from the Open Quantum Materials Database"}, "values": {"plasma_frequency_eV": 3.95, "rms_fermi_velocity_1e5_m_per_s": 6.9, "resistivity_times_mean_free_path_1e-16_ohm_m2": 23.8, "lowest_plasma_frequency_eV": 3.52, "highest_plasma_frequency_eV": 4.47, "resistivity_times_mean_free_path_along_best_axis_1e-16_ohm_m2": 22.4, "resistivity_times_mean_free_path_along_worst_axis_1e-16_ohm_m2": 25.9}, "ground_state": {"method": "r²SCAN+rVV10", "program": "dft", "energy_above_hull_meV_per_atom": 76, "magnetic_order": "none"}, "notes_on_the_results": {"notes": ["The plasma frequency is 4.47 eV along c, 3.81 along a and 3.52 along b, with a root mean square of 3.95. On their own k-mesh, these sums have 0.31 states per eV and atom at the Fermi level.", "The resistivity times λ is 22.4 × 10⁻¹⁶ Ω m² along c, 23.4 along a and 25.9 along b, with a harmonic mean of 23.8."]}, "run_times": {"this_property": ["r²SCAN+rVV10 single point with band energies, 7 runs (12 atoms, 180 k-points): from 17 s (bands at 320 k-points) to 74 s (bands at 875 k-points) on 16 vCPUs, summing to 3.6 min.", "BoltzTraP2, band interpolation and Boltzmann transport, 4 runs (12 atoms): from 7 s (7 bands, 66 irreducible k-points) to 17 s (9 bands, 875 irreducible k-points) on 4 vCPUs (AMD EPYC), summing to 46 s.", "Together these used 60 vCPU-minutes."]}}